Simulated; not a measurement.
{"formula": "SrAgF4", "space_group": "C2/m", "property": "dielectric response", "method": {"name": "r²SCAN finite displacements for the vibrations and the Born charges, by forces and Berry phases, and HSE06 perturbation theory for the electronic permittivity, at 0 K, in its magnetic order and averaged over that order's domains", "program": "dft", "known_error": "In our tests of this method on magnetic insulators in which HSE06 gave a value, most of them with a U, the electronic permittivity was typically 5% from the measured one (12 crystals, whose mean errors reached 10%), and the static one typically 7% (15, many measured at room temperature, whose mean errors reached 21%), but no tested crystal had a moment on a 4d or 5d metal."}, "notes": ["Perturbation theory here doesn't take r²SCAN with spin, so the electronic permittivity is HSE06's, on the same structure.", "The indices and the reflectance, at normal incidence, hold well below the gap and above the vibrations, and the polarisability is by Clausius and Mossotti's relation. A single permittivity is a mean over directions, and the single index and the reflectance follow from the mean electronic permittivity. The principal indices are listed lowest first, and the birefringence is their spread.", "Tensors have x along a and y in the plane of a and b, and a Born tensor is that of the atom at its site's listed position, with a row for each direction of the field.", "The listed frequencies are harmonic, at Γ and transverse, with each degenerate set given once. Stability away from Γ wasn't calculated.", "The remaining notes are on the crystal's structure and ground state.", "r²SCAN can choose the wrong magnetic order, or give one to a crystal that really has none."], "caution": "Some of these results are doubtful; see the notes after them.", "values": {"static_permittivity": 6.3, "electronic_permittivity": 2.51, "ionic_permittivity": 3.79, "refractive_index": 1.58, "principal_refractive_indices": [1.459, 1.608, 1.673], "birefringence": 0.214, "reflectance_below_the_gap": 0.051, "electronic_polarisability_Å3_per_formula_unit": 7.41, "static_permittivity_tensor": [[6.27, 0, 0.32], [0, 5.64, 0], [0.32, 0, 6.98]], "electronic_permittivity_tensor": [[2.34, 0, 0.31], [0, 2.59, 0], [0.31, 0, 2.59]], "born_charges_e": [{"site": "Ag", "mean": 2.03, "tensor": [[1.78, 0, 0.55], [0, 2.25, 0], [0.69, 0, 2.06]]}, {"site": "Sr", "mean": 2.58, "tensor": [[2.4, 0, 0.34], [0, 2.45, 0], [-0.02, 0, 2.89]]}, {"site": "F", "mean": -1.15, "tensor": [[-1.05, -0.09, -0.22], [-0.06, -1.17, -0.42], [-0.17, -0.33, -1.24]]}], "infrared_active_frequencies_cm-1": [97, 129, 139, 158, 193, 265, 274, 373, 396], "permittivity_that_each_adds": [0.15, 0.38, 0.03, 0.69, 1.09, 0.52, 0.21, 0.4, 0.33], "other_optical_frequencies_cm-1": [160, 184, 255, 267, 320, 425], "highest_polar_longitudinal_frequency_cm-1": 484}, "structure": {"cell": {"a": 5.868, "b": 5.796, "c": 5.549, "beta": 99.98}, "sites": [["Ag", "2a", 0, 0, 0], ["Sr", "2d", 0, 0.5, 0.5], ["F", "8j", 0.1891, 0.2379, 0.2428]], "relaxed_in": "r²SCAN", "starting_structure": "a calculated one from the Alexandria database"}, "ground_state": {"method": "r²SCAN", "program": "dft", "energy_above_hull_meV_per_atom": 26, "magnetic_order": "antiferromagnetic"}, "notes_on_the_results": {"notes": ["Of the 3.79 that the ions add to the mean permittivity, 1.09 comes from the vibration at 193 cm⁻¹ (kinetic energy 55% Sr and 41% F), 0.69 from that at 158 cm⁻¹ (40% F, 37% Sr and 23% Ag) and 0.52 from that at 265 cm⁻¹ (76% F, 12% Ag and 12% Sr). The lowest vibration that adds 0.1 or more is at 97 cm⁻¹ (58% Ag and 32% Sr), and adds 0.15. The polar vibrations' mean frequency, weighted by what each adds and taken over inverse squares, is 184 cm⁻¹.", "The lowest optical vibration's kinetic energy is 58% Ag and 32% Sr, and the highest one's 100% F.", "Where the gap without exact exchange is narrow or closed, as it is here, HSE06's electronic permittivity can be far off.", "The structure's symmetry forbids piezoelectricity.", "For comparison, the crystal was relaxed again and calculated wholly in PBEsol, with a U of 5 eV on Ag. Its volume there is 0.6% smaller. Its gap on the k-mesh is then 1.70 eV. That gives a mean electronic permittivity of 2.84 and a static one of 6.95, with the lowest vibration at 91 cm⁻¹. That relaxation, and any run in PBEsol with phonons or Berry phases, count in this record's times, but not in its values.", "The remaining notes are on the crystal's structure and ground state.", "The crystal lies 26 meV per atom above another structure of this formula, one built by analogy with a form of SrCuF₄, in space group I4/mcm.", "Without a U, the gap in r²SCAN of a compound with moments on an open d shell can be several times too narrow."]}, "run_times": {"this_property": ["r²SCAN finite-difference Γ-point phonons with their ground state (12 atoms, 120 k-points, spin-polarised): 4.6 min on 16 vCPUs (Intel Xeon).", "r²SCAN single point with Berry-phase polarisation, 19 runs (12 atoms, 315 k-points, spin-polarised): 18 to 68 s each on 16 vCPUs, summing to 14 min.", "HSE06 single point (12 atoms, 48 k-points, spin-polarised): 39 s on 16 vCPUs (Intel Xeon).", "HSE06 DFPT permittivity and Born charges with their ground state (12 atoms, 48 k-points, further k-points of its own for the field's response, spin-polarised): 4.3 min on 32 vCPUs (Intel Xeon).", "PBEsol+U single point, 4 runs (12 atoms, spin-polarised): from 6 s (30 k-points, light settings) to 14 s (60 k-points) on 4 vCPUs (AMD EPYC), summing to 43 s.", "PBEsol+U single point (12 atoms, 216 k-points, spin-polarised): 12 s on 16 vCPUs (AMD EPYC).", "PBEsol+U search for the lowest filling of the orbitals, 2 runs (12 atoms, 18 k-points, spin-polarised, light settings): 5 to 6 s each on 4 vCPUs (AMD EPYC).", "PBEsol+U relaxation (12 atoms, 60 k-points, spin-polarised, 5 steps): 9 s on 16 vCPUs (AMD EPYC).", "PBEsol+U single point with band energies, 2 runs (12 atoms, 216 k-points, spin-polarised): 13 s (bands at 62 k-points) and 25 s (bands at 194 k-points) on 16 vCPUs (AMD EPYC).", "PBEsol+U DFPT Γ-point phonons, permittivity and Born charges with their ground state (12 atoms, 96 k-points, further k-points of its own for the field's response, spin-polarised): 2.2 min on 16 vCPUs (Intel Xeon).", "Together these used 8.3 vCPU-hours."]}}